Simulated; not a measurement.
{"formula": "GdScS3", "space_group": "Pnma", "property": "relaxed structure and ground state", "method": {"name": "AM05", "program": "VASP 6.6.1", "in_general": "The crystal is relaxed with density functional theory in VASP, a plane-wave PAW code, using AM05, a GGA functional, with spin. DFT starts from a learned potential's guess (PET-MAD or PET-OMat) where that lies near the starting structure, and from the starting structure too where the guess goes far. A few collinear magnetic orders are tried wherever a moment survives, and the relaxation keeps the starting symmetry unless such an order lowers it. All this is at 0 K, for perfectly ordered crystals, without zero-point energy, spin–orbit coupling, a Hubbard U or long-range dispersion forces. VASP gives the energies, forces and stresses, and our own optimiser moves the atoms and the cell, with the stress corrected for the finite cutoff."}, "caution": "Some of these results are doubtful; see the notes after them.", "values": {"volume_Å3_per_atom": 20.87, "density_g_per_cm3": 4.75, "band_gap_eV": 1.1, "least_direct_gap_eV": 1.14, "magnetic_order": "antiferromagnetic", "net_spin_moment_μB_per_formula_unit": 0.0, "largest_atomic_spin_moment_μB": 6.88}, "structure": {"cell": {"a": 7.011, "b": 9.414, "c": 6.325}, "sites": [["Gd", "4c", 0.1038, 0.25, 0.4584], ["Sc", "4a", 0, 0, 0], ["S", "4c", 0.4566, 0.25, 0.6401], ["S", "8d", 0.1841, 0.5681, 0.6737]], "relaxed_in": "AM05", "starting_structure": "a measured one from the Crystallography Open Database", "before_relaxation": {"space_group": "Pnma", "cell": {"a": 7.036, "b": 9.457, "c": 6.383}, "sites": [["Gd", "4c", 0.0985, 0.25, 0.4626], ["Sc", "4a", 0, 0, 0], ["S", "4c", 0.4553, 0.25, 0.6385], ["S", "8d", 0.1849, 0.5669, 0.6752]]}}, "measured": ["Measured at an unlisted temperature: a = 7.036 Å, b = 9.457 Å and c = 6.383 Å (Jin et al., Journal of Solid State Chemistry 182, 1075, 2009; COD 1528608). The relaxed volume is 1.7% smaller. In the measured cell, the relaxed fractional coordinates put every atom within 0.05 Å of its measured place."], "notes_on_the_results": {"notes": ["Relaxed GdScS₃: space group Pnma, 20 atoms in the primitive cell, 20.87 Å³ per atom, 4.75 g/cm³", "Neighbours: Gd has 8 S (6 at 2.73 to 2.90 and 2 at 3.34 Å) [1 more S at 3.92 Å]. Sc has 6 S (2 at 2.52, 2 at 2.53 and 2 at 2.55 Å) [ScS₆ octahedron]. S1 has 2 Sc at 2.53 Å and 2 Gd at 2.73 and 2.74 Å. S2 has 2 Sc at 2.52 and 2.55 Å and 3 Gd (1 at 2.78, 1 at 2.90 and 1 at 3.34 Å). The shortest Gd–Sc distance is 3.65 Å.", "Elemental S couldn't be calculated in AM05, so there is no formation energy.", "Magnetism: undecided, since the lowest states are too close to rank with confidence. One has a net moment of 3.5 μB per formula unit, and the results here are for another, which is antiferromagnetic, with no net moment. Spins are opposed in all of the Gd–Gd pairs at 4.39 Å and in none at 4.95 Å. The spins form alternating (001) layers, 3.2 Å apart. The pairs that S bridges at over 140° are Gd–S–Gd at 6.03 Å (151°), all opposed. The moments within atomic spheres, whose radii are about 0.4 of each atom's shortest bond and so grow with it, are Gd ±6.88 μB.", "This is the lowest state found from 13 collinear starts. On the structure relaxed from parallel spins, rougher runs with fewer k-points give the states these energies in meV per Gd, by the share of Gd–Gd pairs that are opposed: all at 4.39 Å, half at 4.95 Å, all at 5.09 Å, half at 6.03 Å and none at 6.32 Å, −1.3; this order (all at 4.39 Å, none at 4.95 Å, all at 5.09 Å, all at 6.03 Å and none at 6.32 Å), −1.2; all at 4.39 Å, all at 4.95 Å, all at 5.09 Å, none at 6.03 Å and none at 6.32 Å, −1.1; half at 4.39 Å, half at 4.95 Å, half at 5.09 Å, half at 6.03 Å and none at 6.32 Å, −1.1; parallel, 0. With the full k-points, and relaxed only where that promised a gain, this state lies 1.1 meV per Gd below parallel spins. This order promised next to none, so its structure is the one to which the parallel start relaxed. The order that is lowest in the list has no final run to set against this one, so the pattern of the opposed spins is in doubt. In the rougher runs, an opposed order at −1.1 meV per Gd has a gap in AM05 that is 0.14 eV wider than parallel spins'. The list leaves out further states, from −1.0 up.", "Band gap (AM05): 1.10 eV, indirect, from Γ to the zone-boundary point k = (0.5, 0, 0.5). The least direct gap is 1.14 eV, at Γ. Here k is in the reciprocal axes of the conventional cell."], "on_the_method": {"caveats": ["This order promised next to none, so its structure is the one to which the parallel start relaxed. The order that is lowest in the list has no final run to set against this one, so the pattern of the opposed spins is in doubt."]}}, "run_times": {"this_calculation": ["VASP, AM05 single point, 21 runs (spin-polarised): from 1.7 min (20 atoms, 18 k-points, light settings) to 8.7 min (40 atoms, 9 k-points, light settings) on 32 vCPUs, summing to 91 min.", "The learned potential PET-OMat, finite-difference Hessian to precondition DFT's relaxation (20 atoms): 10 s on 4 vCPUs (AMD EPYC).", "VASP, AM05 relaxation (20 atoms, 18 k-points, spin-polarised, 3 steps): 8.0 min on 32 vCPUs (AMD EPYC).", "VASP, AM05 single point with band energies (20 atoms, 72 k-points, bands at 96 k-points, spin-polarised): 24 min on 32 vCPUs (AMD EPYC).", "Together these used 66 vCPU-hours."]}}